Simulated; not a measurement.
{"material": "LuB₂ on ZnO(000-1)", "family": "contacts to zinc oxide and gallium oxide", "design": {"semiconductor": "ZnO", "face": "(000-1)", "contact": "LuB2"}, "name": "LuB₂ on ZnO(000-1)", "semiconductor": "ZnO", "semiconductor_face": "(000-1)", "contact": "LuB2", "contact_structure": "relaxed from COD 1510749", "contact_space_group": "P6/mmm", "spin": "none, so any magnetic order is left out", "terminating_element": null, "segregated_element": null, "method": "Periodic cells of alternating semiconductor and contact, each with two interfaces and its own orientation of the contact, which takes the strain. The learned potential PET-MAD chose each cell's endings and arrangement. Our DFT code then relaxed all but the semiconductor's middle in r²SCAN (PAW, 480 eV). That build's own runs of the bulk crystals set its energies and levels against tables of the crystals' lattices, energies of formation and HSE06 band edges. A barrier joins r²SCAN's Fermi level to the bulk's HSE06 band edges through the electrostatic potential in that middle, with spin–orbit coupling in the valence edge. It is the named face's, and the interface energy is the mean of that face's and the opposite one's. The interface energy is against the bulk semiconductor and the strained contact, whose strain energy is the learned potential's, at the chemical potentials given, which are in the middle of any range that is left free, and against the pure element for any added atoms. That with no reservoir has each cell at the potentials that favour it least, of those that the two crystals allow. A relaxation has settled once its forces are under 0.12 eV/Å and the next step promises under 0.03 eV, or once they are under 0.35 eV/Å and two steps have gained under 0.03 eV.", "check_against_measurements": {"summary": "This method failed its comparison with measurements on such contacts. Against published electron barriers of 28 contacts on ZnO and β-Ga₂O₃, it was 0.57 eV off (root mean square), and 0.28 eV too low on average. The difference between two contacts was 0.75 eV off, which is worse than the 0.25 eV of predicting none, as it makes barriers vary with the metal far more than measured ones do. Compounds and interface energies are unchecked. That comparison came before the search was made to favour stoichiometric faces, and a rerun of most of its cases was still worse than predicting none. The calculated gaps of ZnO and β-Ga₂O₃ are only 2.50 and 4.19 eV, against a measured 3.35 (as quoted in Allen's thesis, University of Canterbury, 2008) and 4.88 (as quoted by Mock et al., Physical Review B 96, 245205, 2017), so hole barriers are probably too low. So these values are this method's, and aren't known to be a real contact's.", "properties": {}}, "notes": ["on this polar face the barrier is rough, as the potential's slope in the semiconductor's middle is followed in a straight line to the face", "the 4f electrons of Lu are held in the core, as for a trivalent atom", "every interface is clean and at 0 K; the search lets the outer 3 to 4 Å of each crystal mix, which for a reactive metal can take up most or all of the contact, as that may be only 11 Å thick", "the search is short and can miss the lowest arrangement, and the barriers have no image lowering or band bending", "the k-mesh is shifted to leave out the zone's centre, so states at a band's very edge aren't sampled; a negative barrier means that the Fermi level lies in the band, and its size is rough", "VASP supplied the band edges' small steps from the k-mesh to the true extrema, and the spin–orbit shift", "in choosing the cells, any more or less O than a stoichiometric face has was priced at whichever end of the semiconductor's range of chemical potentials favours it least", "the search could add or remove outer atoms, so the element that meets the contact needn't be the one that usually ends this face"], "caution": "Some of these results are doubtful; see the notes after them.", "electron_barrier_eV": -0.5, "hole_barrier_eV": 3.0, "hse06_band_gap_eV": 2.5, "interface_energy_J_per_m2": -5.05, "interface_energy_with_no_reservoir_J_per_m2": -1.12, "values_are": "means over the cells", "cells_without_a_result": 0, "barrier_standard_error_eV": 0.27, "barrier_standard_error_is": "from the 0.27 eV by which such a contact's cells usually scatter", "chemical_potentials_against_the_elements_eV": {"Zn": -1.64, "O": -1.64, "Lu": -1.14, "B": -0.57}, "cells": [{"contact_face": "(0001)", "contact_strains_percent": [0.2, 0.2], "area_angstrom2": 27.3, "formula": "B18Lu15O28Zn24", "electron_barrier_eV": -0.5, "hole_barrier_eV": 3.0, "interface_energy_J_per_m2": -5.05, "rough_electron_barrier_at_the_opposite_face_eV": null, "depth_of_the_deepest_atom_whose_bonding_differs_from_the_bulks_angstrom": 5.2, "k_mesh": [6, 6, 1], "largest_force_eV_per_angstrom": 0.116, "relaxation_settled": true, "thickest_mixed_layer_angstrom": 1.6, "contact_atoms": 33, "contact_atoms_over_3.6_angstrom_from_the_semiconductors": 13, "structure_from_the_learned_potential": {"lattice_angstrom": [[4.858, 2.805, 0.0], [-4.858, 2.805, 0.0], [0.742, 0.489, 39.154]], "species": ["B", "B", "B", "B", "B", "B", "Lu", "Lu", "Lu", "O", "O", "O", "Lu", "Lu", "O", "O", "O", "Zn", "Zn", "Zn", "Zn", "Zn", "Zn", "O", "O", "O", "Zn", "Zn", "Zn", "O", "O", "O", "Zn", "Zn", "Zn", "O", "O", "O", "Zn", "Zn", "Zn", "O", "O", "O", "Zn", "Zn", "Zn", "O", "O", "O", "Zn", "Zn", "Zn", "O", "O", "O", "Zn", "Zn", "Zn", "O", "Lu", "O", "O", "O", "Lu", "Lu", "Lu", "B", "B", "B", "B", "B", "B", "Lu", "Lu", "Lu", "B", "B", "B", "B", "B", "B", "Lu", "Lu", "Lu"], "cartesian_positions_angstrom": [[0.737, 2.191, -15.32], [-2.494, 2.178, -15.322], [-0.888, 4.985, -15.322], [-4.123, 3.118, -15.242], [-0.882, 3.117, -15.229], [2.357, 3.119, -15.23], [-0.856, 1.232, -13.462], [-2.531, 4.04, -13.473], [0.742, 4.089, -13.469], [0.75, 2.322, -12.134], [-2.382, 2.12, -12.143], [-1.009, 4.916, -12.143], [-0.863, 3.139, -10.614], [2.341, 3.11, -10.545], [0.736, 4.062, -9.618], [-2.445, 4.056, -9.473], [-0.864, 1.265, -9.643], [-4.038, 2.964, -8.674], [-1.04, 1.639, -7.682], [-1.415, 4.328, -7.662], [-1.63, 2.821, -5.628], [-0.02, -0.003, -5.782], [1.627, 2.795, -5.328], [1.579, 0.897, -4.954], [-1.6, 0.944, -4.904], [0.015, 3.779, -4.937], [1.619, 0.935, -2.929], [-1.619, 0.935, -2.929], [0.0, 3.74, -2.929], [-1.619, 2.805, -2.296], [0.0, 0.0, -2.296], [1.619, 2.805, -2.296], [-1.619, 2.805, -0.316], [0.0, 0.0, -0.316], [1.619, 2.805, -0.316], [1.619, 0.935, 0.316], [-1.619, 0.935, 0.316], [0.0, 3.74, 0.316], [1.619, 0.935, 2.296], [-1.619, 0.935, 2.296], [0.0, 3.74, 2.296], [-1.619, 2.805, 2.929], [0.0, 0.0, 2.929], [1.619, 2.805, 2.929], [-1.623, 2.769, 4.895], [-0.03, 0.012, 4.9], [1.649, 2.815, 4.902], [1.619, 0.929, 5.496], [-1.619, 0.936, 5.634], [-0.003, 3.733, 5.487], [-0.009, 3.72, 7.423], [-3.253, 3.723, 7.435], [-1.609, 0.946, 7.65], [1.58, 2.765, 8.131], [0.038, 5.558, 8.141], [-1.629, 2.86, 8.201], [-1.679, 3.752, 10.01], [0.571, 5.298, 10.084], [1.101, 2.819, 10.09], [-0.136, 1.442, 10.677], [3.231, 3.683, 11.97], [-1.75, 2.508, 13.432], [4.573, 2.747, 13.451], [1.606, 2.739, 13.487], [1.432, 4.562, 14.636], [-1.767, 4.492, 14.644], [-0.09, 1.765, 14.668], [-0.137, 3.605, 16.489], [-3.378, 3.602, 16.49], [3.097, 3.602, 16.496], [-1.759, 2.658, 16.56], [-0.147, 5.478, 16.564], [1.49, 2.675, 16.572], [-1.76, 4.54, 18.354], [-0.141, 1.735, 18.356], [1.479, 4.541, 18.354], [-1.758, 2.67, 20.193], [-0.139, 5.474, 20.193], [1.481, 2.67, 20.193], [-3.379, 3.604, 20.195], [3.099, 3.604, 20.195], [-0.14, 3.604, 20.195], [-1.76, 4.542, 22.028], [-0.141, 1.737, 22.027], [1.479, 4.542, 22.027]]}, "structure_relaxed_in_r2scan": {"lattice_angstrom": [[4.858, 2.805, 0.0], [-4.858, 2.805, 0.0], [0.826, 0.515, 39.075]], "species": ["B", "B", "B", "B", "B", "B", "Lu", "Lu", "Lu", "O", "O", "O", "Lu", "Lu", "O", "O", "O", "Zn", "Zn", "Zn", "Zn", "Zn", "Zn", "O", "O", "O", "Zn", "Zn", "Zn", "O", "O", "O", "Zn", "Zn", "Zn", "O", "O", "O", "Zn", "Zn", "Zn", "O", "O", "O", "Zn", "Zn", "Zn", "O", "O", "O", "Zn", "Zn", "Zn", "O", "O", "O", "Zn", "Zn", "Zn", "O", "Lu", "O", "O", "O", "Lu", "Lu", "Lu", "B", "B", "B", "B", "B", "B", "Lu", "Lu", "Lu", "B", "B", "B", "B", "B", "B", "Lu", "Lu", "Lu"], "cartesian_positions_angstrom": [[0.66, 2.172, -15.208], [-2.566, 2.149, -15.214], [-0.97, 4.954, -15.212], [-4.198, 3.089, -15.143], [-0.959, 3.092, -15.16], [2.28, 3.094, -15.158], [-0.921, 1.2, -13.332], [-2.622, 4.008, -13.347], [0.656, 4.073, -13.326], [0.645, 2.293, -12.071], [-2.452, 2.069, -12.088], [-1.115, 4.87, -12.083], [-0.982, 3.084, -10.477], [2.218, 3.08, -10.477], [0.622, 4.074, -9.641], [-2.597, 4.015, -9.511], [-1.027, 1.214, -9.536], [-4.313, 2.886, -8.545], [-1.559, 1.364, -7.547], [-2.119, 4.226, -7.566], [-1.502, 2.844, -5.548], [0.125, 0.037, -5.749], [1.754, 2.836, -5.609], [1.693, 0.958, -4.888], [-1.474, 0.959, -4.871], [0.142, 3.792, -4.943], [1.619, 0.935, -2.929], [-1.619, 0.935, -2.929], [0.0, 3.74, -2.929], [-1.619, 2.805, -2.296], [0.0, 0.0, -2.296], [1.619, 2.805, -2.296], [-1.619, 2.805, -0.316], [0.0, 0.0, -0.316], [1.619, 2.805, -0.316], [1.619, 0.935, 0.316], [-1.619, 0.935, 0.316], [0.0, 3.74, 0.316], [1.619, 0.935, 2.296], [-1.619, 0.935, 2.296], [0.0, 3.74, 2.296], [-1.619, 2.805, 2.929], [0.0, 0.0, 2.929], [1.619, 2.805, 2.929], [-1.62, 2.774, 4.895], [-0.029, 0.02, 4.901], [1.652, 2.823, 4.902], [1.621, 0.936, 5.49], [-1.617, 0.943, 5.637], [-0.001, 3.74, 5.484], [0.004, 3.741, 7.424], [-3.246, 3.738, 7.435], [-1.608, 0.956, 7.673], [1.582, 2.778, 8.126], [0.044, 5.579, 8.132], [-1.616, 2.877, 8.187], [-1.709, 3.71, 10.0], [0.516, 5.27, 10.083], [1.091, 2.766, 10.085], [-0.206, 1.424, 10.669], [3.223, 3.675, 11.987], [-1.745, 2.496, 13.459], [4.577, 2.758, 13.475], [1.618, 2.744, 13.513], [1.436, 4.57, 14.603], [-1.754, 4.485, 14.606], [-0.072, 1.773, 14.635], [-0.133, 3.61, 16.473], [-3.369, 3.605, 16.476], [3.108, 3.608, 16.499], [-1.752, 2.659, 16.538], [-0.144, 5.485, 16.543], [1.502, 2.68, 16.554], [-1.75, 4.539, 18.341], [-0.128, 1.741, 18.342], [1.484, 4.542, 18.341], [-1.752, 2.672, 20.201], [-0.132, 5.478, 20.2], [1.488, 2.671, 20.201], [-3.371, 3.609, 20.199], [3.107, 3.609, 20.2], [-0.133, 3.608, 20.198], [-1.753, 4.543, 22.049], [-0.13, 1.736, 22.05], [1.486, 4.542, 22.049]]}}], "notes_on_the_results": {"why_null": "Values of rough_electron_barrier_at_the_opposite_face_eV that aren't known to be sound are left out.", "notes": ["in cell 1 one or more of the contact's atoms have at least four O neighbours, as in their oxide, which the mixed layer's thickness can miss; the barrier is that of this reacted interface", "in cell 1 the two interfaces together hold much more O than the semiconductor's formula gives, as the search could add and remove atoms; a real contact with less O to draw on could have another barrier", "at electron barriers under 0.37 eV the Fermi level is inside r²SCAN's own conduction band, whose electrons may hold the barrier up", "in its cell the two crystals have mixed, so the interface isn't abrupt: the barrier there is that of the mixed layer found, and not of the contact's own crystal and face, and the interface energy includes the heat of that reaction, as far as this thin cell and short search let it go", "the search could add or remove atoms at the chemical potentials given, as if from a reservoir, and the interface energy includes what that gained; had the two crystals been their only source, with pure elements left over, the same cells would give −1.12 J/m², or less if those elements reacted in turn", "the bulk lattices, and any relaxation that isn't's, with its printed forces, are from older builds, which hold a lanthanide's 4f shell in the core by other PAW files: pslibrary's, with an added f projector"]}, "run_times": ["structure search with the learned potential PET-MAD, 2 runs (85 to 192 atoms): 504 to 848 s each on 16 vCPUs (AMD EPYC).", "r²SCAN relaxation in our DFT code (85 atoms): 820 s on 16 vCPUs (Intel Xeon).", "r²SCAN single point of a contact's cell in our DFT code (85 atoms): 58 s on 16 vCPUs (AMD EPYC).", "r²SCAN single point of the bulk semiconductor in our DFT code (4 atoms): 3 s on 16 vCPUs (AMD EPYC).", "r²SCAN single points of the bulk references in our DFT code, 6 runs (2 to 12 atoms): 3 to 16 s each on 8 vCPUs (AMD EPYC, Intel Xeon)."]}